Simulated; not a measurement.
{"formula": "YbIrIn5", "space_group": "P4/mmm", "property": "Bader charges", "method": {"name": "r²SCAN, with Bader's analysis of the density", "program": "our DFT code", "known_error": "In our tests on over 100 crystals, our DFT code's and VASP's mean charges of an element differed by 0.01 e in the median, and by about 0.3 e at most, in perchlorates, where our DFT code's match a calculation with all the electrons."}, "notes": ["Sites are numbered by element in the order of the structure's list, and are given only where an element's atoms differ by 0.05 e or more.", "A Bader charge is not an oxidation state: in a salt it's usually smaller, and in an alloy it also counts how the atoms share the space.", "Our own script averages the atoms' charges, and gives any maximum of the density on a bond between two like atoms of a non-metal or metalloid to those atoms.", "Electrons between the atoms, as in an electride, count as an atom's unless the density has a maximum there.", "The values leave out spin–orbit coupling.", "The remaining notes are on the crystal's structure and ground state.", "r²SCAN binds trivalent Yb too weakly, by about 0.6 eV for each Yb atom beyond its usual error, and divalent YbCl₂ by 0.4, in our tests against measurement. It also puts Yb's filled 4f levels too high, which narrows the gap of a compound of divalent Yb or closes it."], "values": {"mean_charges_e": {"Yb": 1.27, "Ir": -1.37, "In": 0.02}, "charges_of_unlike_sites_e": {"In1": -0.5, "In2": 0.15}, "mean_basin_volumes_Å3": {"Yb": 16.9, "Ir": 24.8, "In": 23.7}}, "structure": {"cell": {"a": 4.635, "c": 7.448}, "sites": [["Yb", "1a", 0, 0, 0], ["Ir", "1b", 0, 0, 0.5], ["In", "1c", 0.5, 0.5, 0], ["In", "4i", 0, 0.5, 0.2996]], "relaxed_in": "r²SCAN", "starting_structure": "a measured one from the Crystallography Open Database"}, "ground_state": {"method": "r²SCAN", "program": "our DFT code", "energy_above_hull_meV_per_atom": 0, "magnetic_order": "none"}, "notes_on_the_results": {"notes": ["The remaining notes are on the crystal's structure and ground state.", "Spin–orbit coupling takes the ground state's density of states at the Fermi level from 0.37 to 0.49 per eV per atom."]}, "run_times": {"this_property": ["Our DFT code, r²SCAN single point with Bader charges (7 atoms, 576 k-points): 33 s on 4 vCPUs (AMD EPYC)."]}}